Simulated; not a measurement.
{"formula": "C2H6Zn", "space_group": "P2_1/c", "property": "relaxed structure and formation energy", "method": {"name": "r²SCAN+rVV10", "program": "dft", "known_error": "On molecular and organic crystals with hydrogen in our tests, none with a Hubbard U, it put 14 formation energies 0.1 eV per atom below their measured enthalpies, and made volumes 5% too small, on average. Its competing phases and elements may have used any of our builds. Put on one zero, their energies agreed within 0.13 meV per atom in nine of ten, but about one magnetic run in fifty ended in another state."}, "notes": ["The hull is built from a list of measured and predicted phases of these elements, in the same method. Most of those were relaxed by a learned potential and then loosely by DFT, which in a few left the potential's cell as it was.", "The formation energy leaves out zero-point energy, which matters with so much hydrogen.", "The cohesive energy is relative to free atoms, and not to free molecules.", "An organic compound can lie far above the hull and still keep, since its bonds change only over high barriers.", "The groups are judged by their atoms' distances, and leave out bonds to metals.", "A label such as C1 counts that element's sites, in the structure's order.", "The formation energy is relative to hcp Zn, graphite and H₂ molecules.", "In a crystal of molecules, the gap in r²SCAN+rVV10 was typically 35 to 45% narrower than by G₀W₀ in our tests."], "values": {"formation_energy_eV_per_atom": -0.058, "energy_above_hull_meV_per_atom": 157, "cohesive_energy_eV_per_atom": 3.52, "band_gap_eV": 4.63, "gap_is_direct": false, "least_direct_gap_eV": 4.81, "density_g_per_cm3": 1.92, "volume_Å3_per_atom": 9.17, "magnetic_order": "none", "covalent_groups_of_non_metals_per_formula_unit": {"CH3": 2}, "dimensions_of_bonding": 0, "is_polar": false, "nearest_neighbours_Å": {"C–H": 1.09, "Zn–C": 1.93}, "neighbours": {"Zn": "2 C at 1.93 Å (179° apart)", "C1 and C2": "3 H at 1.09 to 1.10 Å and 1 Zn at 1.93 Å", "H1, H2, H3, H4, H5 and H6": "1 C at 1.09 to 1.10 Å"}, "shortest_distances_of_other_pairs_Å": {"Zn–Zn": 3.59}, "lowest_mixture_of_other_formulas": [{"formula": "CH4", "space_group": "I-43m", "share_of_atoms": 0.833, "formation_energy_eV_per_atom": -0.258, "structure_is_from": "the Materials Project"}, {"formula": "Zn", "share_of_atoms": 0.111}, {"formula": "C", "share_of_atoms": 0.056}], "energy_above_that_mixture_meV_per_atom": 157}, "measured": ["Measured at 150 K: a = 7.457 Å, b = 7.497 Å, c = 8.124 Å and β = 122.78° (Bacsa et al., Angewandte Chemie International Edition, 2011; COD 1543061). The relaxed volume is 13.5% smaller. In the measured cell, the relaxed fractional coordinates put the farthest atom 0.57 Å from its measured place.", "Measured: volume 10.61 Å³/atom (150 K, diffraction)."], "structure": {"cell": {"a": 7.464, "b": 7.016, "c": 7.909, "beta": 127.13}, "sites": [["Zn", "4e", 0.2494, 0.0939, 0.2624], ["C", "4e", 0.065, 0.6115, 0.7423], ["C", "4e", 0.4287, 0.2001, 0.7761], ["H", "4e", 0.0804, 0.741, 0.6748], ["H", "4e", 0.1118, 0.0682, 0.8558], ["H", "4e", 0.1139, 0.6478, 0.8996], ["H", "4e", 0.3177, 0.0838, 0.6738], ["H", "4e", 0.4534, 0.6432, 0.5636], ["H", "4e", 0.5246, 0.2523, 0.2206]], "relaxed_in": "r²SCAN+rVV10", "before_relaxation": {"source": "a measured one from the Crystallography Open Database", "space_group": "P2_1/c", "cell": {"a": 7.457, "b": 7.497, "c": 8.124, "beta": 122.78}, "sites": [["Zn", "4e", 0.2475, 0.1113, 0.254], ["C", "4e", 0.062, 0.568, 0.749], ["C", "4e", 0.4399, 0.2104, 0.7669], ["H", "4e", 0.0543, 0.668, 0.6678], ["H", "4e", 0.0799, 0.0177, 0.805], ["H", "4e", 0.1191, 0.6103, 0.8829], ["H", "4e", 0.3619, 0.0984, 0.7118], ["H", "4e", 0.445, 0.6916, 0.5962], ["H", "4e", 0.4998, 0.2497, 0.1918]]}}, "notes_on_the_results": {"notes": ["DFT reaches this structure both by itself and after a learned potential has taken the relaxation's first steps. No distortion of lower symmetry was looked for, except any that an order of spins or orbitals brings, so the crystal may be unstable against one.", "Its volume ends 14% smaller and its cell's b ends 6% shorter than in the measured structure from which it began. The calculation leaves out thermal and zero-point expansion.", "The strongest bonds, judged by their lengths, form separate ZnC₂H₆ groups, and the shortest contact between those is H–H at 2.38 Å. Between atoms other than H it is Zn–C at 3.11 Å.", "No moments survive from a start with parallel spins.", "The band gap is indirect, from a point near k = (0.26, 0.22, 0.26) to Γ. The least direct gap lies at a point near k = (0.29, 0.07, 0.08). Here k is in the reciprocal axes of the conventional cell."]}, "run_times": {"relaxation_and_ground_state": ["The learned potential PET-MAD, first guess at the structure, which DFT may not use (36 atoms): 21 s on 4 vCPUs (Intel Xeon).", "r²SCAN+rVV10 single point, 2 runs (36 atoms, spin-polarised): 6 s (24 k-points) and 6 s (3×3×3 k-mesh) on 16 vCPUs (Intel Xeon).", "r²SCAN+rVV10 relaxation, 4 runs (36 atoms): from 6 s (3×3×3 k-mesh, 2 steps) to 18 s (24 k-points, 12 steps) on 16 vCPUs (Intel Xeon), summing to 52 s.", "r²SCAN+rVV10 single point with band energies, 3 runs (36 atoms, 36 k-points): from 12 s (bands at 93 k-points) to 16 s (bands at 41 k-points) on 16 vCPUs (Intel Xeon), summing to 40 s.", "Together these used 29 vCPU-minutes."]}}